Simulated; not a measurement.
{"formula": "CrB2", "space_group": "P6/mmm", "property": "sound speeds, the Debye temperature, and rough estimates of the thermal conductivity", "method": {"name": "Christoffel's equation for sound, starting from the crystal as relaxed in revPBE", "program": "dft", "run_in": "revPBE", "by_quantity": ["Debye temperature, longitudinal speed of sound, transverse speed of sound: revPBE, from the elastic constants"], "in_general": "The elastic constants, from strained cells in the ground state's own method, give the speeds and the Debye temperature. Cahill's model gives the conductivity of a glass, and Slack's formula a rough one for the crystal, with no scattering calculated and the anharmonicity guessed from Poisson's ratio. In our test on 51 measured crystals, with r²SCAN's elastic constants, Slack's was typically off by a factor of 2.6, either way. The ground state's own program gives the stresses. Our own scripts fit the elastic constants to them, and apply the published formulas."}, "structure": {"cell": {"a": 2.971, "c": 3.073}, "sites": [["Cr", "1a", 0, 0, 0], ["B", "2d", "1/3", "2/3", 0.5]], "relaxed_in": "revPBE", "starting_structure": "a measured one from the Crystallography Open Database"}, "values": {"longitudinal_sound_speed_of_a_polycrystal_in_km/s": 9.62, "shear_sound_speed_of_a_polycrystal_in_km/s": 5.91, "Debye_mean_of_the_sound_speeds_in_km/s": 6.48, "highest_sound_speed_in_any_direction_in_km/s": 10.55, "lowest_sound_speed_in_any_direction_in_km/s": 5.26, "acoustic_impedance_of_a_polycrystal_in_MRayl": 50.1, "Debye_temperature_from_the_elastic_constants_in_K": 971, "least_lattice_thermal_conductivity_at_300_K_by_Cahill's_model_in_W/(m_K)": 1.84, "lattice_thermal_conductivity_at_300_K_by_Slack's_formula_in_W/(m_K)": null}, "notes_on_the_results": {"notes": ["Sound, from the elastic constants by the DFT code's revPBE: in a polycrystal 9.62 km/s lengthwise and 5.91 in shear, from a bulk modulus of 239 GPa, a shear modulus of 182 GPa and a density of 5.20 g/cm³. Its acoustic impedance is 50.1 MRayl.", "The three waves' speeds in km/s are 10.55, 6.60 and 5.26 along a; 8.80, 5.26 and 5.26 along c. Over all directions they range from 5.26 to 10.55.", "Debye temperature: 971 K, from a mean speed of 6.48 km/s, which is over the single crystal's directions and weights the slowest waves most.", "Cahill's model gives 1.84 W/(m K) at 300 K for the conductivity that its lattice would have as a glass, which is roughly the least that it could have.", "In revPBE it is a metal, whose electrons carry and scatter heat, so Slack's estimate is left out."]}, "run_times": {"this_calculation": ["revPBE relaxation in a fixed cell for the elastic constants, 7 runs (6 atoms, 6,578 k-points, spin-polarised): from 40 s (3 steps) to 1.9 min (4 steps) on 16 vCPUs, summing to 8.2 min."]}}